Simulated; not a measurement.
{"formula": "Ba2PdAg", "space_group": "Fm-3m", "property": "optical response and colour of a metal", "method": {"name": "r²SCAN", "program": "dft", "known_error": "In our tests on 21 metals, its reflectance near 633 nm missed the measured one by 4 percentage points in the median, but by 19 to 28 in copper, TiN and AuAl₂, and in an earlier test by 38 in VN."}, "notes": ["The spectrum is that of independent particles, without local fields or spin–orbit coupling. The free electrons' damping isn't calculated, but taken as 0.1 eV. The transitions between bands are smeared by 0.1 eV, and their lifetimes, which would smooth peaks and dips, are left out.", "A reflectance is a flat surface's at normal incidence, and the colour is that of its mirror reflection in daylight. They and ε are means over polarisations. The film is free-standing and has that mean ε, and the sunlight is AM1.5G. The sphere is far smaller than the wavelength, and a value for a range is a mean over photon energy.", "r²SCAN puts the filled d bands of Ag too high, so any transitions from them begin too low, in a true metal by some tenths of an eV.", "The lowest plasmon is taken as the first energy at which ε₁ rises through zero with an ε₂ under 2, or under 5 if that zero is sharp. The strongest peak of energy loss can lie far higher."], "caution": "The crystal's structure or ground state is in some doubt; see the notes after the results.", "values": {"unscreened_plasma_energy_of_free_electrons_eV": 4.43, "lowest_plasmon_eV": 1.15, "interband_onset_eV": 1.37, "width_of_clear_window_above_plasmon_eV": 0.22, "reflectance_percent": {"450 nm": 51, "550 nm": 48, "633 nm": 47, "650 nm": 47}, "permittivity_at_633_nm": {"ε1": 6.3, "ε2": 18}, "interband_ε2": {"0.5 eV": 0.04, "0.75 eV": 0.06, "1 eV": 0.07, "1.25 eV": 0.22, "1.5 eV": 4.3, "2 eV": 17, "3 eV": 10, "5 eV": 4.8}, "colour_CIELAB": {"L*": 75, "a*": -1, "b*": -2, "C*": 3}, "sunlight_absorbed_by_an_opaque_piece_percent": 51, "daylight_through_a_10_nm_film_percent": 26, "absorption_of_a_small_sphere_in_water_um2_per_um3": {"400 to 700 nm": 18, "700 to 1350 nm": 10}, "mean_interband_ε2_from_800_to_2500_nm": 0.66}, "structure": {"cell": {"a": 7.921}, "sites": [["Ba", "8c", 0.25, 0.25, 0.25], ["Pd", "4a", 0, 0, 0], ["Ag", "4b", 0.5, 0.5, 0.5]], "relaxed_in": "r²SCAN", "starting_structure": "a calculated one from the Alexandria database"}, "ground_state": {"method": "r²SCAN", "program": "dft", "energy_above_hull_meV_per_atom": 49, "magnetic_order": "none"}, "notes_on_the_results": {"notes": ["With the transitions between bands, the lowest plasmon lies at 1.15 eV, where the mean ε₁ rises through zero and ε₂, with the free electrons' part, is 1.4.", "Up to 8 eV, the mean ε₂ of the transitions between bands has local peaks of 18 at 2.0 eV and 6.1 at 5.4 eV. It first reaches 1 at 1.37 eV. It stays under 1 from the plasmon up to 1.37 eV, which is a clear window of 0.22 eV.", "Between 0.5 and 5 eV, a small sphere of it in water absorbs with its most prominent peak at 1.06 eV, where its cross-section for each volume is 66 μm² per μm³ and ε is −3.5 + 1.7i. The sphere's plasmon needs ε₁ near −3.5 and a small ε₂.", "The remaining notes are on the crystal's structure and ground state.", "Another structure of this formula, one from OQMD in space group P2_1/m, lies 47 meV per atom below the crystal."]}, "run_times": {"this_property": ["r²SCAN single point with independent-particle optics (4 atoms, 8×8×8 k-mesh, 79 bands, k·p interpolation between the k-points): 22 s on 4 vCPUs (AMD EPYC)."]}}